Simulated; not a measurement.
{"material": "Mg(0001) on B-ended ReB₂(0001) (rhenium diboride structure)", "family": "metal films on borides", "design": {"metal": "Mg(0001)", "substrate": "ReB2(0001):B"}, "interface": "Mg(0001) on B-ended ReB₂(0001) (rhenium diboride structure)", "metal_structure": "hcp", "model": "A clean film on a clean face, at 0 K. It is strained to a common cell with at least six of its atoms to a layer, and never to a smaller one or a multiple of that, even where the two lattices match, so it usually meets the face at many different sites. The work of adhesion is the work to part them, or twice the metal's surface energy if that is less. The contact angle follows from it by the Young–Dupré equation.", "method": "r²SCAN+rVV10 with PAW at 450 eV, in the DFT code. The learned potential PET-MAD searched for the face's reconstruction and the film's placing, and DFT relaxed the lowest that it found, with the ceramic's lower half held and the film's outer layers rigid. There is no dipole correction. Each material's crystal and surface energy, and an insulator's band edges, were calculated once beforehand, and aren't among this design's timed runs.", "check_against_measurements": {"summary": "The work of adhesion was compared with published wetting, mostly read at second hand (Samsonov 1973, Passerone 2006 and 2007, and others). Nearly all is of liquid drops, whose works were divided by 0.78, the median ratio of the liquids' measured tensions to the calculated surface energies. On 18 pairs, changes were 1.21 J/m² off, against 1.36 for predicting none. All 18 were calculated to wet fully, though 13 were measured at over 90°, perhaps on oxidised faces. Each value is then twice the metal's surface energy, whatever the substrate. With one disputed pair, Cu on TiB₂, the method is no better than predicting no change. The height is unchecked. Those pairs are all on TiB₂, ZrB₂ and HfB₂, so the other borides are unchecked, as are films of Sb, Bi and compounds.", "properties": {"work of adhesion": {"bar": "missed, with an error in a change of 1.21 J/m² where at most 0.45 was allowed, and 55% of signs right where 80% were needed", "least_change_taken_as_resolved": "1.3 J/m²"}}}, "known_limit": "The work to part is the strained film's, while the metal's surface energy is the unstrained one. The contact angle, the cap on the work of adhesion and any interface energy therefore mix the two, and may be biased where the strain changes the film's area by over 5%, as it does in this cell. The size of that bias wasn't calculated.", "warnings": ["This face's ending names its highest atoms, or an ionic crystal's highest cation, which needn't make up its whole outer plane."], "caution": "Some of these results are doubtful; see the notes after them.", "work_of_adhesion_J_per_m2": 1.33, "work_to_part_J_per_m2": 2.06, "work_to_part_before_sides_relax_J_per_m2": 2.47, "work_to_part_by_PET_MAD_J_per_m2": 1.95, "given_back_as_sides_relax_J_per_m2": {"film": 0.34, "ceramic": 0.06}, "contact_angle_degrees": 0, "metal_surface_energy_J_per_m2": 0.66, "ceramic_surface_energy_mean_of_both_faces_J_per_m2": 4.27, "first_layer_above_highest_ceramic_atom_angstrom": 1.81, "first_layer_to_nearest_ceramic_atom": {"Mg–Re": {"least_angstrom": 3.55, "mean_angstrom": 3.63, "film_atoms": 7, "film_atoms_near_the_least": 6, "near_means_within_angstrom": 0.35}, "Mg–B": {"least_angstrom": 2.24, "mean_angstrom": 2.4, "film_atoms": 7, "film_atoms_near_the_least": 7, "near_means_within_angstrom": 0.35}}, "in_the_top_angstrom_of_a_cell_of_the_bare_face": "2 B", "area_angstrom2": 65.4, "film_principal_strains": [0.0318, 0.0318], "angle_as_laid_between_film_shortest_in_plane_bond_and_face_shortest_repeat_degrees": 19.1, "k_mesh": [4, 4, 1], "crystals": ["ReB₂ is indexed in P63/mmc, with a = 2.897 Å, c = 7.457 Å, as DFT relaxed it. It started from the Crystallography Open Database's entry 2310090, which PET-MAD relaxed first."], "structure_relaxed_by_PET_MAD": {"cell_angstrom": [[-4.346, 7.527, 0.0], [-8.692, 0.0, 0.0], [0.0, 0.0, 33.264]], "elements": ["Re", "Re", "Re", "Re", "Re", "Re", "Re", "Re", "Re", "B", "B", "B", "B", "B", "B", "B", "B", "B", "B", "B", "B", "B", "B", "B", "B", "B", "B", "Re", "Re", "Re", "Re", "Re", "Re", "Re", "Re", "Re", "B", "B", "B", "B", "B", "B", "B", "B", "B", "B", "B", "B", "B", "B", "B", "B", "B", "B", "Re", "Re", "Re", "Re", "Re", "Re", "Re", "Re", "Re", "B", "B", "B", "B", "B", "B", "B", "B", "B", "B", "B", "B", "B", "B", "B", "B", "B", "B", "Re", "Re", "Re", "Re", "Re", "Re", "Re", "Re", "Re", "B", "B", "B", "B", "B", "B", "B", "B", "B", "B", "B", "B", "B", "B", "B", "B", "B", "B", "Mg", "Mg", "Mg", "Mg", "Mg", "Mg", "Mg", "Mg", "Mg", "Mg", "Mg", "Mg", "Mg", "Mg", "Mg", "Mg", "Mg", "Mg", "Mg", "Mg", "Mg", "Mg", "Mg", "Mg", "Mg", "Mg", "Mg", "Mg"], "positions_angstrom": [[-1.449, 0.836, 5.5], [-4.346, 0.836, 5.5], [-7.243, 0.836, 5.5], [-2.897, 3.346, 5.5], [-5.795, 3.346, 5.5], [-8.692, 3.346, 5.5], [-4.346, 5.855, 5.5], [-7.243, 5.855, 5.5], [-10.14, 5.855, 5.5], [-2.897, 1.673, 6.897], [-5.794, 1.673, 6.897], [-8.692, 1.673, 6.897], [-4.346, 4.182, 6.897], [-7.243, 4.182, 6.897], [-10.14, 4.182, 6.897], [-5.794, 6.691, 6.897], [-8.692, 6.691, 6.897], [-11.589, 6.691, 6.897], [-1.449, 0.836, 7.626], [-4.346, 0.836, 7.626], [-7.243, 0.836, 7.626], [-2.897, 3.346, 7.626], [-5.795, 3.346, 7.626], [-8.692, 3.346, 7.626], [-4.346, 5.855, 7.626], [-7.243, 5.855, 7.626], [-10.14, 5.855, 7.626], [-2.897, 1.673, 9.138], [-5.794, 1.673, 9.138], [-8.692, 1.673, 9.138], [-4.346, 4.182, 9.138], [-7.243, 4.182, 9.138], [-10.14, 4.182, 9.138], [-5.794, 6.691, 9.138], [-8.692, 6.691, 9.138], [-11.589, 6.691, 9.138], [-1.449, 0.836, 10.646], [-4.346, 0.836, 10.646], [-7.243, 0.836, 10.646], [-2.897, 3.346, 10.646], [-5.794, 3.346, 10.646], [-8.692, 3.346, 10.646], [-4.346, 5.855, 10.646], [-7.243, 5.855, 10.646], [-10.14, 5.855, 10.646], [-2.897, 1.673, 11.371], [-5.794, 1.673, 11.371], [-8.692, 1.673, 11.371], [-4.346, 4.182, 11.371], [-7.243, 4.182, 11.371], [-10.14, 4.182, 11.371], [-5.794, 6.691, 11.371], [-8.692, 6.691, 11.371], [-11.589, 6.691, 11.371], [-1.447, 0.835, 12.888], [-4.345, 0.836, 12.888], [-7.242, 0.836, 12.889], [-2.896, 3.345, 12.888], [-5.793, 3.345, 12.889], [-8.69, 3.345, 12.89], [-4.345, 5.854, 12.888], [-7.242, 5.853, 12.888], [-10.14, 5.854, 12.889], [-2.896, 1.672, 14.384], [-5.796, 1.672, 14.385], [-8.692, 1.67, 14.389], [-4.346, 4.181, 14.388], [-7.242, 4.18, 14.39], [-10.141, 4.18, 14.389], [-5.793, 6.688, 14.388], [-8.692, 6.688, 14.384], [-11.591, 6.688, 14.388], [-1.445, 0.829, 15.098], [-4.346, 0.834, 15.093], [-7.247, 0.829, 15.099], [-2.9, 3.349, 15.098], [-5.791, 3.349, 15.099], [-8.692, 3.343, 15.107], [-4.346, 5.852, 15.096], [-7.237, 5.852, 15.099], [-10.147, 5.852, 15.098], [-2.884, 1.678, 16.588], [-5.806, 1.678, 16.589], [-8.693, 1.67, 16.598], [-4.345, 4.191, 16.599], [-7.241, 4.18, 16.598], [-10.141, 4.182, 16.598], [-5.785, 6.684, 16.599], [-8.691, 6.674, 16.588], [-11.598, 6.685, 16.599], [-2.91, -0.001, 18.296], [-5.784, 0.006, 18.297], [-8.694, -0.003, 18.351], [-4.339, 2.492, 18.294], [-7.237, 2.502, 18.3], [-10.142, 2.503, 18.303], [-5.792, 5.008, 18.35], [-8.689, 5.019, 18.302], [-11.582, 5.016, 18.351], [-4.344, 0.832, 18.123], [-7.236, 0.838, 18.289], [-1.462, 0.836, 18.293], [-5.788, 3.325, 18.293], [-8.688, 3.341, 18.306], [-2.892, 3.333, 18.288], [-7.248, 5.852, 18.286], [-10.126, 5.861, 18.291], [-4.343, 5.85, 18.309], [-7.215, 4.137, 20.076], [-10.111, 4.218, 20.075], [-12.994, 4.024, 20.086], [-11.476, 6.793, 20.086], [-14.649, 6.739, 20.088], [-13.075, 9.195, 20.075], [-8.726, 8.364, 20.298], [-14.311, 4.442, 22.701], [-8.075, 6.486, 22.555], [-11.195, 5.426, 22.7], [-10.62, 8.742, 22.571], [-13.599, 7.632, 22.699], [-8.691, 3.33, 22.681], [-16.073, 9.803, 22.556], [-6.825, 2.968, 25.201], [-9.309, 5.119, 25.201], [-12.413, 4.044, 25.201], [-11.792, 7.27, 25.201], [-14.896, 6.194, 25.201], [-14.275, 9.42, 25.201], [-8.688, 8.345, 25.201], [-14.275, 4.402, 27.764], [-8.067, 6.553, 27.764], [-11.171, 5.477, 27.764], [-10.55, 8.703, 27.764], [-13.654, 7.628, 27.764], [-8.688, 3.327, 27.764], [-16.138, 9.779, 27.764]]}, "structure_relaxed_by_DFT": {"cell_angstrom": [[-4.346, 7.527, 0.0], [-8.692, 0.0, 0.0], [0.0, 0.0, 33.264]], "elements": ["Re", "Re", "Re", "Re", "Re", "Re", "Re", "Re", "Re", "B", "B", "B", "B", "B", "B", "B", "B", "B", "B", "B", "B", "B", "B", "B", "B", "B", "B", "Re", "Re", "Re", "Re", "Re", "Re", "Re", "Re", "Re", "B", "B", "B", "B", "B", "B", "B", "B", "B", "B", "B", "B", "B", "B", "B", "B", "B", "B", "Re", "Re", "Re", "Re", "Re", "Re", "Re", "Re", "Re", "B", "B", "B", "B", "B", "B", "B", "B", "B", "B", "B", "B", "B", "B", "B", "B", "B", "B", "Re", "Re", "Re", "Re", "Re", "Re", "Re", "Re", "Re", "B", "B", "B", "B", "B", "B", "B", "B", "B", "B", "B", "B", "B", "B", "B", "B", "B", "B", "Mg", "Mg", "Mg", "Mg", "Mg", "Mg", "Mg", "Mg", "Mg", "Mg", "Mg", "Mg", "Mg", "Mg", "Mg", "Mg", "Mg", "Mg", "Mg", "Mg", "Mg", "Mg", "Mg", "Mg", "Mg", "Mg", "Mg", "Mg"], "positions_angstrom": [[-1.449, 0.836, 5.5], [-4.346, 0.836, 5.5], [-7.243, 0.836, 5.5], [-2.897, 3.346, 5.5], [-5.795, 3.346, 5.5], [-8.692, 3.346, 5.5], [-4.346, 5.855, 5.5], [-7.243, 5.855, 5.5], [-10.14, 5.855, 5.5], [-2.897, 1.673, 6.897], [-5.794, 1.673, 6.897], [-8.692, 1.673, 6.897], [-4.346, 4.182, 6.897], [-7.243, 4.182, 6.897], [-10.14, 4.182, 6.897], [-5.794, 6.691, 6.897], [-8.692, 6.691, 6.897], [-11.589, 6.691, 6.897], [-1.449, 0.836, 7.626], [-4.346, 0.836, 7.626], [-7.243, 0.836, 7.626], [-2.897, 3.346, 7.626], [-5.795, 3.346, 7.626], [-8.692, 3.346, 7.626], [-4.346, 5.855, 7.626], [-7.243, 5.855, 7.626], [-10.14, 5.855, 7.626], [-2.897, 1.673, 9.138], [-5.794, 1.673, 9.138], [-8.692, 1.673, 9.138], [-4.346, 4.182, 9.138], [-7.243, 4.182, 9.138], [-10.14, 4.182, 9.138], [-5.794, 6.691, 9.138], [-8.692, 6.691, 9.138], [-11.589, 6.691, 9.138], [-1.449, 0.836, 10.646], [-4.346, 0.836, 10.646], [-7.243, 0.836, 10.646], [-2.897, 3.346, 10.646], [-5.794, 3.346, 10.646], [-8.692, 3.346, 10.646], [-4.346, 5.855, 10.646], [-7.243, 5.855, 10.646], [-10.14, 5.855, 10.646], [-2.897, 1.673, 11.371], [-5.794, 1.673, 11.371], [-8.692, 1.673, 11.371], [-4.346, 4.182, 11.371], [-7.243, 4.182, 11.371], [-10.14, 4.182, 11.371], [-5.794, 6.691, 11.371], [-8.692, 6.691, 11.371], [-11.589, 6.691, 11.371], [-1.449, 0.835, 12.864], [-4.346, 0.837, 12.864], [-7.244, 0.836, 12.864], [-2.898, 3.348, 12.864], [-5.793, 3.347, 12.864], [-8.692, 3.346, 12.865], [-4.346, 5.855, 12.866], [-7.242, 5.855, 12.864], [-10.142, 5.856, 12.864], [-2.896, 1.674, 14.376], [-5.795, 1.674, 14.377], [-8.691, 1.673, 14.377], [-4.345, 4.185, 14.378], [-7.242, 4.183, 14.377], [-10.14, 4.183, 14.376], [-5.791, 6.691, 14.377], [-8.691, 6.69, 14.376], [-11.59, 6.69, 14.378], [-1.444, 0.832, 15.066], [-4.345, 0.837, 15.058], [-7.246, 0.831, 15.066], [-2.9, 3.353, 15.066], [-5.79, 3.352, 15.066], [-8.691, 3.347, 15.076], [-4.345, 5.855, 15.069], [-7.234, 5.856, 15.067], [-10.146, 5.856, 15.066], [-2.884, 1.683, 16.571], [-5.809, 1.679, 16.572], [-8.691, 1.672, 16.58], [-4.346, 4.188, 16.582], [-7.239, 4.184, 16.58], [-10.139, 4.184, 16.578], [-5.787, 6.691, 16.581], [-8.687, 6.677, 16.57], [-11.591, 6.688, 16.582], [-2.911, 0.007, 18.265], [-5.782, 0.012, 18.266], [-8.696, 0.009, 18.35], [-4.34, 2.495, 18.266], [-7.242, 2.51, 18.264], [-10.139, 2.513, 18.264], [-5.797, 5.012, 18.35], [-8.688, 5.019, 18.262], [-11.579, 5.02, 18.348], [-4.344, 0.837, 18.054], [-7.24, 0.834, 18.239], [-1.46, 0.836, 18.241], [-5.783, 3.338, 18.24], [-8.689, 3.347, 18.298], [-2.899, 3.347, 18.237], [-7.238, 5.86, 18.238], [-10.134, 5.867, 18.234], [-4.343, 5.856, 18.256], [-7.208, 4.125, 20.131], [-10.101, 4.24, 20.129], [-12.978, 4.008, 20.139], [-11.464, 6.822, 20.14], [-14.672, 6.739, 20.139], [-13.093, 9.202, 20.13], [-8.734, 8.373, 20.291], [-14.312, 4.462, 22.767], [-8.12, 6.5, 22.611], [-11.207, 5.426, 22.767], [-10.593, 8.78, 22.631], [-13.597, 7.633, 22.767], [-8.692, 3.337, 22.753], [-16.064, 9.776, 22.61], [-6.825, 2.975, 25.262], [-9.308, 5.126, 25.262], [-12.412, 4.051, 25.262], [-11.791, 7.276, 25.262], [-14.896, 6.201, 25.262], [-14.275, 9.427, 25.262], [-8.687, 8.352, 25.262], [-14.275, 4.409, 27.825], [-8.066, 6.56, 27.825], [-11.17, 5.484, 27.825], [-10.55, 8.71, 27.825], [-13.654, 7.635, 27.825], [-8.687, 3.334, 27.825], [-16.137, 9.786, 27.825]]}, "work_of_adhesion_is_capped": "The calculated work to part is larger than the metal's own work of cohesion, so the work of adhesion is the latter. The work to part is the interface's, and a margin of under about 0.1 J/m² doesn't settle which would break first.", "notes_on_the_results": {"warnings": ["The first layer's atoms have moved sideways against one another by 0.9 Å in rms, so that layer has turned or rearranged under the rest of the film, and the results are for that structure. In PET-MAD this placing takes 1.95 J/m² to part, against a median of 1.81 for all 16."]}, "run_times": ["search of a film's placings with PET-MAD (136 atoms): 87 s on 16 vCPUs (AMD EPYC).", "r²SCAN+rVV10 relaxation of a slab, 5 runs (28 to 136 atoms): 59 to 626 s each on 16 vCPUs (Intel Xeon)."]}